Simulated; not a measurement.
{"formula": "Ce2Sc3Si4", "space_group": "Pnma", "property": "relaxed structure and formation energy", "method": {"name": "r²SCAN", "program": "dft", "known_error": "On alloys and other crystals with few anions or none in our tests, it missed measured formation enthalpies by 0.05 eV per atom and volumes by 1.5% on average. Its competing phases and elements may have used any of our builds. Put on one zero, their energies agreed within 0.13 meV per atom in nine of ten, but about one magnetic run in fifty ended in another state."}, "notes": ["A learned potential took the relaxation's first steps, and DFT finished it. No distortion of lower symmetry was looked for, except any that an order of spins or orbitals brings, so the crystal may be unstable against one.", "The hull is built from a list of measured and predicted phases of these elements, in the same method. Most of those were relaxed by a learned potential and then loosely by DFT, which in a few left the potential's cell as it was.", "In our tests the cohesive energies of 22 transition metals missed by 0.4 eV per atom on average, and a compound carries its elements' errors in proportion.", "The states at the Fermi level are averaged over about 0.1 eV.", "A label such as Sc1 counts that element's sites, in the structure's order.", "The formation energy is relative to fcc Ce, hcp Sc (ferromagnetic in r²SCAN, unlike the real metal; the moments lower that metal by about 40 meV per Sc atom) and diamond Si.", "Our list of phases has no other structure of this formula, so none was compared.", "r²SCAN leaves the 4f electron of trivalent Ce at the Fermi level, which can make an insulator a metal. A partly filled 4f shell has several states in r²SCAN, and a calculation can end in one that is up to 0.1 eV per atom above the lowest.", "r²SCAN can give a metal moments that are too large, or that the real one lacks, and can choose the wrong order.", "The moment on Ce is the spin alone, without the orbital moment, which opposes the spin and is usually larger."], "values": {"formation_energy_eV_per_atom": -0.832, "energy_above_hull_meV_per_atom": 0, "cohesive_energy_eV_per_atom": 5.13, "band_gap_eV": 0.0, "states_at_fermi_level_per_eV_per_atom": 0.94, "unenhanced_sommerfeld_coefficient_mJ_per_K2_per_mol_of_atoms": 2.21, "density_g_per_cm3": 4.55, "volume_Å3_per_atom": 21.38, "magnetic_order": "ferromagnetic", "kind_of_order_is_decided_in_this_method": true, "net_moment_μB_per_formula_unit": 3.21, "dimensions_of_bonding": 3, "is_polar": false, "nearest_neighbours_Å": {"Si–Si": 2.49, "Sc–Si": 2.77, "Ce–Si": 3.0}, "neighbours": {"Ce": "7 Si at 3.00 to 3.41 Å, 4 Sc at 3.46 to 3.62 Å and 3 Ce (1 at 3.77 and 2 at 3.80 Å)", "Sc1": "6 Si at 2.83 to 3.01 Å, 4 Sc (2 at 3.26 and 2 at 3.27 Å) and 4 Ce (2 at 3.46 and 2 at 3.50 Å)", "Sc2": "6 Si at 2.77 to 2.86 Å, 3 Sc (1 at 3.26, 1 at 3.27 and 1 at 3.56 Å) and 2 Ce at 3.59 and 3.62 Å", "Si1": "1 Si at 2.58 Å, 4 Sc (1 at 2.83, 2 at 2.86 and 1 at 2.97 Å) and 4 Ce (2 at 3.05 and 2 at 3.09 Å)", "Si2": "1 Si at 2.58 Å, 6 Sc at 2.77 to 3.00 Å and 2 Ce at 3.11 Å", "Si3": "1 Si at 2.49 Å, 4 Sc at 2.79 to 3.01 Å and 4 Ce at 3.00 to 3.41 Å"}, "lowest_mixture_of_other_formulas": [{"formula": "CeSc4Si4", "space_group": "P2_12_12_1", "share_of_atoms": 0.75, "formation_energy_eV_per_atom": -0.818, "structure_is_by_analogy": true}, {"formula": "Ce5Si4", "space_group": "P4_12_12", "share_of_atoms": 0.25, "formation_energy_eV_per_atom": -0.711, "structure_is_from": "the Materials Project"}], "energy_above_that_mixture_meV_per_atom": -41}, "structure": {"cell": {"a": 7.219, "b": 14.227, "c": 7.494}, "sites": [["Ce", "8d", 0.0126, 0.0968, 0.1717], ["Sc", "4c", 0.3419, 0.25, 0.0027], ["Sc", "8d", 0.1738, 0.1249, 0.6756], ["Si", "4c", 0.2149, 0.25, 0.38], ["Si", "4c", 0.469, 0.25, 0.622], ["Si", "8d", 0.1497, 0.5392, 0.4646]], "relaxed_in": "r²SCAN", "before_relaxation": {"source": "a calculated one from the Materials Project", "space_group": "Pnma", "cell": {"a": 7.217, "b": 14.241, "c": 7.527}, "sites": [["Ce", "8d", 0.0129, 0.0969, 0.1736], ["Sc", "4c", 0.3409, 0.25, 0.005], ["Sc", "8d", 0.1721, 0.1247, 0.6761], ["Si", "4c", 0.216, 0.25, 0.383], ["Si", "4c", 0.4667, 0.25, 0.6205], ["Si", "8d", 0.1501, 0.539, 0.465]]}}, "notes_on_the_results": {"notes": ["The relaxed crystal is itself among the listed phases, one from the Materials Project, and the Materials Project or the COD lists a sample in its space group."]}, "run_times": {"relaxation_and_ground_state": ["The learned potential PET-MAD, first guess at the structure, which DFT may not use (36 atoms): 18 s on 4 vCPUs (AMD EPYC).", "r²SCAN single point, 17 runs: from 16 s (36 atoms, 64 k-points, light settings) to 5.0 min (72 atoms, 72 k-points, spin-polarised) on 16 vCPUs (AMD EPYC), summing to 28 min.", "r²SCAN relaxation, 4 runs (spin-polarised): from 1.8 min (36 atoms, 72 k-points, 6 steps) to 11 min (72 atoms, 72 k-points, 5 steps) on 16 vCPUs (AMD EPYC), summing to 20 min.", "r²SCAN single point with band energies (36 atoms, 144 k-points, bands at 94 k-points, spin-polarised): 2.3 min on 16 vCPUs (AMD EPYC).", "Together these used 13 vCPU-hours."]}}